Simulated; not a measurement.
{"formula": "La3AgSnS7", "space_group": "P6_3", "property": "surface energy and band edges", "of": {"face": "(1 1 -2 0)", "termination": "La, with S at 0.30 Å beneath it as cut"}, "method": {"name": "r²SCAN on a slab, with HSE06 for the band edges that are marked so", "program": "dft", "known_error": "In our tests on ten faces, ionisation energies were on average 0.4 eV off in HSE06 and 0.8 in r²SCAN, and up to 1.1 and 1.7 too low (MgO), and seven faces' affinities 0.3 and 0.4 eV off on average, and up to 0.9 and 1.2; the surface energy is untested."}, "notes": ["The band edges are the crystal's own, and leave out the face's states in the gap.", "The cut parts a slightly buckled plane of atoms, and a face that ends in the whole plane can have very different values.", "The slab is bare and stoichiometric. A learned potential (PET-OMat) chose its cut and starting positions, from which r²SCAN relaxed it, with its middle held. A reconstruction may have been missed.", "The values leave out spin–orbit coupling.", "The remaining notes are on the crystal's structure and ground state.", "r²SCAN puts Cu's and Ag's filled d levels too high, so such a compound's gap is typically 0.6 to 1.1 eV too narrow, and can close."], "caution": "Some of these results are doubtful; see the notes after them.", "values": {"surface_energy_J_per_m2": 0.79, "ionisation_energy_eV": 4.52, "electron_affinity_eV": 2.12, "ionisation_energy_hse06_eV": 4.86, "electron_affinity_hse06_eV": 1.89, "gap_at_face_eV": 1.15, "filled_surface_states_above_valence_top_eV": 0.58, "empty_surface_states_below_conduction_bottom_eV": 0.67, "tensile_surface_stress_averaged_over_directions_N_per_m": 0.5, "outer_atoms_move_out_from_slab_middle_A": {"La": -0.38}}, "structure": {"cell": {"a": 10.486, "c": 6.049}, "sites": [["Ag", "2a", 0, 0, 0], ["La", "6c", 0.1311, 0.359, 0.0654], ["Sn", "2b", "1/3", "2/3", 0.6435], ["S", "2b", "1/3", "2/3", 0.2541], ["S", "6c", 0.0953, 0.5788, 0.8108], ["S", "6c", 0.1003, 0.2664, 0.5392]], "relaxed_in": "r²SCAN", "starting_structure": "a calculated one from the Materials Project", "slab": {"atoms": 72, "thickness_A": 15.7, "surface_cell": {"a": 6.05, "b": 18.16, "gamma": 90.0}}}, "ground_state": {"method": "r²SCAN", "program": "dft", "energy_above_hull_meV_per_atom": 0, "magnetic_order": "none"}, "notes_on_the_results": {"notes": ["Relaxing forms new Ag–S bonds of 2.60 Å.", "It moves Ag atoms by up to 1.4 Å, so the values are of a face that has rearranged, and may no longer end as it was cut.", "The cut breaks 14.6 La–S (2.94 to 3.30 Å) bonds per nm², besides 1.8 Ag–La (3.32 Å) contacts, for the two new faces together.", "Another cut of this face gives 0.81 J/m²."]}, "run_times": {"this_property": ["The learned potential PET-OMat, first guess at the structure, which DFT may not use (24 atoms): 8 s on 4 vCPUs (Intel Xeon).", "The learned potential PET-OMat, screening and relaxations of candidate slabs, 4 runs (at most 128 atoms): from 1.9 min (1 face) to 10 min (13 faces) on 16 vCPUs (AMD EPYC), summing to 17 min.", "r²SCAN relaxation in a fixed cell, 11 runs (cell with vacuum): from 17 s (48 atoms, 4 k-points, 6 steps) to 2.0 min (72 atoms, 3 k-points, 6 steps) on 16 vCPUs, summing to 9.9 min.", "r²SCAN single point, 24 runs: from 8 s (48 atoms, 4 k-points, cell with vacuum) to 6.3 min (96 atoms, 30 k-points, cell with vacuum) on 16 vCPUs, summing to 40 min.", "r²SCAN single point, 7 runs: from 28 s (24 atoms, 16 k-points) to 66 s (48 atoms, 2 k-points, cell with vacuum) on 4 vCPUs (Intel Xeon), summing to 6.3 min.", "r²SCAN single point (144 atoms, 18 k-points, cell with vacuum): 6.3 min on 32 vCPUs (Intel Xeon).", "r²SCAN single point with band energies, 5 runs (72 atoms, cell with vacuum): from 70 s to 5.2 min (both of those: 8 k-points, bands at 10 k-points) on 16 vCPUs, summing to 18 min.", "r²SCAN single point with band energies, 2 runs (24 atoms, bands at 1 k-point): 41 s (16 k-points) and 52 s (36 k-points) on 4 vCPUs (Intel Xeon).", "HSE06 single point with band energies (24 atoms, 36 k-points, bands at 5 k-points): 58 s on 32 vCPUs (AMD EPYC).", "HSE06 single point, 5 runs (48 atoms, cell with vacuum): from 87 s (2 k-points) to 2.9 min (4 k-points) on 16 vCPUs (Intel Xeon), summing to 11 min.", "Together these used 30 vCPU-hours.", "These runs were for 8 cuts of its faces together."]}}